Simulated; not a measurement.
{"material": "amorphous C₉₀Si₁₀ at 3.235 g/cm³", "nominal_atomic_percent": {"C": 90.0, "Si": 10.0}, "how_its_cells_were_made": "Learned potentials (NEPs) cooled 6 melts of about 100 atoms (starting temperature 5300 to 5700 K) at 13 to 750 K/ps, at the stated density. Of several coolings of each, the amorphous one of lowest energy was annealed by the learned potential PET-MAD. The amorphous ones were 5 from NEP89. VASP, in r²SCAN+rVV10 without spin, then relaxed each glass's atoms at 0 K. Springs hindered gas molecules from forming while it was hot. The density is an input. So fast a quench leaves far more dangling bonds than a real film has, and the composition may really crystallise or unmix.", "remarks": ["Some of these results are doubtful; see the notes after them."], "cell": "Number 4 of 5. One cell's values scatter about the glass's.", "atoms_in_the_cell": {"C": 90, "Si": 10}, "structure": {"method": "A learned potential's quench, last relaxed in r²SCAN+rVV10 by our DFT code.", "cubic_cell_side_angstrom": 8.875, "positions_angstrom": {"C": [[1.95, 1.83, 4.36], [0.18, 4.94, 1.3], [6.77, 1.16, 5.21], [7.49, 7.62, 5.39], [3.95, 0.76, 0.52], [3.22, 3.87, 5.2], [2.53, 7.45, 4.38], [4.97, 8.26, 6.68], [8.0, 5.73, 1.66], [7.35, 4.03, 6.53], [5.0, 5.68, 0.68], [4.95, 4.22, 0.22], [1.3, 1.26, 3.18], [3.96, 3.24, 0.73], [5.87, 8.59, 7.89], [2.19, 7.59, 1.91], [4.84, 5.84, 4.34], [3.43, 8.24, 2.46], [5.71, 8.42, 1.59], [0.95, 0.7, 0.83], [7.73, 6.31, 6.05], [3.76, 7.34, 8.49], [3.38, 0.75, 1.84], [2.49, 3.85, 6.49], [4.96, 7.47, 2.43], [6.05, 6.2, 8.55], [8.25, 7.14, 1.53], [2.62, 5.96, 4.03], [7.04, 3.16, 8.71], [1.15, 3.68, 6.56], [3.14, 4.82, 7.35], [0.43, 7.13, 0.4], [3.07, 5.27, 2.74], [0.46, 6.69, 4.25], [3.65, 8.27, 4.04], [1.53, 8.19, 0.57], [2.53, 5.01, 8.72], [6.57, 5.32, 6.2], [4.37, 6.89, 7.09], [5.38, 6.03, 2.07], [2.43, 8.03, 8.17], [2.71, 3.64, 2.74], [4.51, 1.55, 2.45], [2.6, 3.66, 0.5], [1.28, 5.56, 4.15], [8.79, 6.34, 7.09], [0.26, 3.46, 1.41], [3.56, 5.46, 5.09], [6.83, 5.38, 2.43], [4.1, 1.97, 8.78], [6.86, 2.49, 4.59], [2.17, 3.37, 4.11], [4.66, 4.41, 7.6], [5.52, 5.68, 7.27], [7.11, 8.06, 1.05], [4.82, 8.51, 0.18], [4.94, 7.42, 3.96], [6.88, 7.5, 8.52], [5.77, 0.89, 2.29], [6.44, 3.94, 2.12], [8.55, 3.09, 0.01], [3.26, 6.06, 6.46], [1.86, 1.47, 1.8], [6.57, 2.99, 7.28], [1.03, 1.53, 5.58], [4.37, 1.91, 7.44], [7.29, 5.33, 3.91], [6.23, 3.73, 0.7], [1.49, 1.0, 6.87], [7.99, 6.44, 4.62], [2.52, 6.18, 1.59], [4.54, 3.05, 5.31], [1.3, 5.73, 0.68], [0.06, 0.57, 3.3], [5.64, 3.53, 4.42], [1.78, 3.09, 1.57], [4.57, 5.23, 2.98], [8.37, 7.2, 8.13], [5.02, 3.1, 6.85], [1.3, 7.71, 5.0], [7.93, 3.33, 5.3], [0.3, 2.75, 5.91], [3.93, 0.63, 6.65], [6.06, 5.04, 4.79], [4.13, 2.99, 2.33], [5.17, 3.83, 2.96], [3.54, 6.13, 0.46], [8.35, 4.12, 4.1], [0.92, 4.31, 4.15], [2.59, 0.3, 7.21]], "Si": [[0.26, 1.42, 8.15], [7.88, 0.81, 1.68], [3.75, 1.22, 4.83], [5.95, 8.39, 5.12], [7.79, 2.9, 2.8], [8.55, 0.26, 5.08], [1.66, 7.03, 6.72], [6.99, 1.17, 7.14], [8.82, 4.47, 7.61], [0.54, 7.75, 2.78]]}}, "density": {"method": "It's an input.", "g_per_cm3": 3.24}, "pressure": {"method": "The static pressure at that density, in r²SCAN+rVV10 by our DFT code.", "known_error": "It was within 1.5 GPa of VASP's in 19 films. It depends on the quench, and isn't a prediction of a deposited film's stress.", "caution": "Some of these results are doubtful; see the notes after them.", "gpa": 11.8, "notes_on_the_results": {"caution": ["At this density the quenched network is strongly compressed, so the values below aren't those of a film that is free of stress."]}}, "thermal_conductivity": {"method": "Calculated by the harmonic theory of Allen and Feldman, in r²SCAN+rVV10 without spin, by our plane-wave PAW DFT code. That relaxed the cell's atoms again at its volume, to 0.003 eV/Å, and found its force constants by perturbation theory, at 500 eV and the k-point (¼, ¼, ¼). They were interpolated to 4×4×4 wavevectors. The long-ranged forces of the Born charges are left out in this cell, where the filled and empty levels at that k-point, which may be a defect's, lie within 0.5 eV, and the levels there are smeared by 0.05 eV. A mode's diffusivity sums its couplings to the others by the heat flux, and we gave that sum's delta function a Gaussian's standard deviation of 2.8 meV, which is four spacings of the lower half of the modes. The modes have Bose–Einstein statistics, and the structure is frozen at every temperature. Anharmonicity, the long free paths of sound waves, any electrons' heat and a film's interfaces are left out.", "known_error": "It failed its check, and can read far too low. For 17 films of silicon nitride, silicon and carbon at room temperature, it gave a median 0.7 of the measured value, and 0.4 to 1.0 for eight in ten. It told them apart no better than one constant does. Hydrogenated silicon came out at a third of the measured value, and a bulk diamond-like carbon at under a tenth. Three carbon films read 0.8 to 1.5 at room temperature, and 0.4 to 0.9 at 100 K.", "cautions": ["Some of these results are doubtful; see the notes after them."], "at_300_k_w_per_m_k": 1.68, "along_x_y_and_z_at_300_k_w_per_m_k": [1.78, 1.61, 1.66], "by_temperature_w_per_m_k": {"100 K": 0.406, "150 K": 0.759, "200 K": 1.11, "250 K": 1.42, "300 K": 1.68, "400 K": 2.07, "500 K": 2.33, "600 K": 2.5}, "notes_on_the_results": {"cautions": ["In this cell, halving or doubling the Gaussian changes the value at 300 K by 10%.", "In this cell, halving or doubling the Gaussian changes the value at 100 K by 33%."]}}, "notes_on_the_results": {"remarks": ["1 of the 6 melts ended with crystallites or stacked layers, and is left out."]}, "run_times": ["r²SCAN+rVV10 relaxation, perturbation theory and Allen–Feldman sums in our DFT code (100 atoms): 294 s on 16 vCPUs (AMD EPYC)."]}